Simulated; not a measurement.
{"formula": "Ba2PuTaO6", "space_group": "C2/m", "property": "magnetic ordering temperature, exchange couplings and magnons", "method": {"name": "r²SCAN+U (U = 1 eV on Pu) fit to collinear orders' energies, with a classical Monte Carlo", "program": "The DFT code and UppASD 6.0.2", "known_error": "Our tests had too few crystals with such spins to give its error."}, "notes": ["The couplings are from the energies of collinear orders, with the relaxed crystal held. 18 runs were made, in cells of up to 40 atoms. The k-meshes have 16 to 36 points.", "The Curie–Weiss temperature is much rougher than an ordering temperature, and can have the wrong sign where couplings compete.", "With the same couplings, quantum spins S would have mean-field and Curie–Weiss temperatures (S + 1)/S times as large as these classical ones.", "With a U the couplings and magnons may still be too strong. Classical spins order too low, which can hide that in the temperature.", "The remaining notes are on the crystal's structure and ground state.", "With spin–orbit coupling a gap in r²SCAN+U is usually too narrow, so it needn't be nearer the real one than the gap without.", "r²SCAN+U can choose the wrong magnetic order, or give one to a crystal that really has none."], "caution": "Some of these results are doubtful; see the notes after them.", "structure": {"cell": {"a": 10.496, "b": 6.026, "c": 6.093, "beta": 125.04}, "sites": [["Ba", "4i", 0.2487, 0, 0.7438], ["Pu", "2a", 0, 0, 0], ["Ta", "2d", 0, 0.5, 0.5], ["O", "4i", 0.2714, 0, 0.2109], ["O", "8j", 0.0327, 0.2664, 0.3038]], "relaxed_in": "r²SCAN+U (U = 1 eV on Pu)", "starting_structure": "a calculated one from the Open Quantum Materials Database"}, "values": {"neel_temperature_K": null}, "ground_state": {"method": "r²SCAN+U", "program": "dft", "energy_above_hull_meV_per_atom": 0, "magnetic_order": "antiferromagnetic"}, "notes_on_the_results": {"notes": ["Because of the f moments of Pu, none of the figures below is given as a value.", "They are fitted to E = −Σ J e·e over pairs of unit vectors, so a positive J favours parallel spins. There are 6 couplings, out to 8.6 Å, which take in those of longer bonds. Of the couplings, 1 is too small to tell from none, and taken as none. The fit misses the energies by 0.03 meV per spin, where those energies span 1.0 meV per spin. So large a misfit could hide weak couplings that matter, so the results are rough. The spins are Pu 5.0 μB, by the orders' net moments. Spin–orbit coupling is left out, and the functional describes the f moments of Pu badly, so what follows may be far from the truth.", "The chief couplings in meV, each with the first atom's number of such neighbours and how their spins lie: Pu–Pu −0.11 (2 at 6.03 Å, parallel), +0.07 (4 at 6.05 Å, parallel), −0.06 (4 at 6.09 Å, opposed), −0.05 (2 at 6.09 Å, opposed), −0.15 (4 at 8.57 Å, opposed).", "All of one atom's couplings add up to: Pu +1.02 meV. In such a sum each counts as positive where it favours this order. In the model, parallel spins lie 0.94 meV per spin above this order, with the structure held.", "In the model this order is stable against every small turn, so no spiral, canting or other order lies lower.", "In a classical Monte Carlo (UppASD) it orders at 3.1 K, against 3.9 K in mean field. The Curie–Weiss temperature is −3.3 K for these classical spins.", "Magnons, by UppASD's linear spin-wave theory without anisotropy: their band is 0.62 meV wide, and long waves travel at 0.33 km/s in the fastest direction and 0.18 in the slowest.", "The remaining notes are on the crystal's structure and ground state.", "The ground state's moments on plutonium are the spins alone, without the orbital moments that spin–orbit coupling brings. The real moments on plutonium, and their order, may be quite different, or they may vanish."]}, "run_times": {"this_property": ["r²SCAN+U single point, 6 runs (20 atoms, spin-polarised): from 73 s (36 k-points) to 96 s (32 k-points) on 4 vCPUs (Intel Xeon), summing to 8.3 min.", "r²SCAN+U single point, 12 runs (spin-polarised): from 19 s (40 atoms, 16 k-points) to 2.0 min (40 atoms, 18 k-points) on 16 vCPUs, summing to 9.0 min.", "UppASD, classical Heisenberg Monte Carlo temperature scan with the model's ground state and spin waves (2 spins and 16 couplings per cell, supercells of some thousands of spins): 29 s on 16 vCPUs (AMD EPYC).", "Together these used 3.1 vCPU-hours."]}}